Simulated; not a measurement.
{"formula": "RbCuPu2S4", "space_group": "Cmcm", "property": "refractive index and optical absorption", "method": {"name": "r²SCAN by independent particles, moved to HSE06's gap, without excitons, local fields, phonons or spin–orbit coupling", "program": "dft", "known_error": "We have no test on magnets, and in our tests on 54 other crystals with direct gaps over 1.2 eV, it missed the refractive index measured below the gap by 3% on average."}, "notes": ["Spin–orbit coupling, which is left out, splits a partly filled f shell, and may change the gap and this spectrum markedly.", "The onsets share the error of HSE06's gap. We have no test on such magnets, and in our tests on four magnetic dioxides of actinides HSE06 missed the measured gap by 0.3 eV on average.", "The remaining notes are on the crystal's structure and ground state.", "A partly filled 5f shell has several states in r²SCAN, and a calculation can end in one that is up to 0.1 eV per atom above the lowest, with another gap and another ranking of the magnetic orders.", "r²SCAN puts the filled 5f levels of plutonium too high and the empty ones too low, so the real gap may be much wider than r²SCAN's.", "r²SCAN can choose the wrong magnetic order, or give one to a crystal that really has none."], "caution": "Some of these results are doubtful; see the notes after them.", "structure": {"cell": {"a": 4.04, "b": 14.091, "c": 13.829}, "sites": [["Rb", "4c", 0, 0.1067, 0.25], ["Cu", "4c", 0, 0.8349, 0.25], ["Pu", "8f", 0, 0.3673, 0.0593], ["S", "4a", 0, 0, 0], ["S", "4c", 0, 0.424, 0.25], ["S", "8f", 0, 0.2574, 0.6113]], "relaxed_in": "r²SCAN", "starting_structure": "a calculated one from the Alexandria database"}, "values": {"refractive_index_at_long_wavelengths": 2.58, "electronic_permittivity": 6.68, "refractive_index_at_589_nm": 2.8, "refractive_index_at_589_nm_by_polarisation": {"along a": 3.1, "along b": 2.5, "along c": 2.76}, "birefringence_at_long_wavelengths": 0.189, "birefringence_at_589_nm": 0.602, "abbe_number": null, "onset_of_direct_absorption_at_1_per_μm_eV": 1.54, "onset_above_band_gap_eV": 0.02, "onset_of_direct_absorption_at_10_per_μm_eV": 1.66, "direct_absorption_at_589_nm_per_μm": 5.8, "efficiency_of_an_ideal_solar_cell_0.5_μm_thick_by_direct_absorption_percent": 31.1}, "ground_state": {"method": "r²SCAN", "program": "dft", "energy_above_hull_meV_per_atom": 0, "magnetic_order": "antiferromagnetic"}, "notes_on_the_results": {"notes": ["Every transition is moved up by 1.02 eV, which makes the least direct gap 1.52 eV, as in HSE06. That is also its band gap.", "The transition across r²SCAN's least direct gap is weak: its Kane energy 2|p|²/m is 0.02 eV, as a mean over polarisations (0.00 along a, 0.00 along b and 0.06 along c). The first transition at that point whose mean Kane energy is 1 eV or more lies 2.54 eV higher.", "Some polarisation reaches 1 per μm at 1.52 eV, and at 1.62 eV all of them do, a spread of 0.09 eV. By axis, it is first reached at 1.62 eV along a, 1.54 eV along b and 1.52 eV along c.", "Up to 9 eV, the mean ε₂, smoothed by 0.1 eV, has peaks of 3.4 at 1.7 eV, 3.1 at 2.2 eV and 5.4 at 4.9 eV.", "Light of 589 nm lies above the direct gap, so the index there is the real part of a complex one, which we haven't tested and which can change fast with the wavelength. The mean index doesn't rise from 656 nm to 486, where it is 2.61 and 2.49, so it has no Abbe number.", "Sunlight (AM1.5G) offers 28.4 mA/cm² above the band gap of 1.52 eV, of which a film 500 nm thick on a mirror, with no reflection at its front, absorbs 27.7. With only the radiative loss of a perfect absorber with that gap, a film's efficiency would be 31.1%. That is as uncertain as the absorption near the edge.", "The shift exceeds the gap that it corrects, so the strength of the absorption near the edge is uncertain. Where that absorption is strong, the index is uncertain too, even at long wavelengths. In a magnet one shift for all transitions is crude, and those within an ion's own shell, which colour many such crystals, are missing. With Pu, spin–orbit coupling could lower the edge by anything from almost nothing to about 1.2 eV, and no value from this spectrum is corrected for that. If p, d or f levels of Pu form a band edge, spin–orbit coupling mixes them, which can brighten a weak or forbidden transition, though not one that parity forbids, and can shrink the spread between polarisations. r²SCAN misplaces the f levels of Pu, so the transitions from or to them are unreliable.", "The remaining notes are on the crystal's structure and ground state.", "The ground state's moments on plutonium are the spins alone, without the orbital moments that spin–orbit coupling brings. The real moments on plutonium, and their order, may be quite different, or they may vanish.", "The ground state's band edges weren't searched for again with spin–orbit coupling, so its gap with that may be too wide."]}, "run_times": {"this_property": ["HSE06 single point with band energies, 2 runs (32 atoms, 12 k-points, bands at 8 k-points, spin-polarised): 36 to 37 min each on 32 vCPUs (Intel Xeon).", "PBEsol+U single point, 2 runs (32 atoms, 4 k-points, spin-polarised): 1.9 to 2.3 min each on 4 vCPUs (Intel Xeon).", "PBEsol+U search for the lowest filling of the orbitals (32 atoms, 4 k-points, spin-polarised, light settings): 13 min on 4 vCPUs (Intel Xeon).", "r²SCAN single point with independent-particle optics, 2 runs (32 atoms, 48 k-points, spin-polarised): 3.9 min (1 k-point for the optics, 143 empty bands) and 80 min (239 empty bands, k·p interpolation between the k-points) on 16 vCPUs (Intel Xeon).", "Together these used 62 vCPU-hours."]}}